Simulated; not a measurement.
{"formula": "CsKNbSe2S", "space_group": "C2/m", "property": "Bader charges", "method": {"name": "r²SCAN+rVV10, with Bader's analysis of the density", "program": "our DFT code", "known_error": "In our tests on over 100 crystals, our DFT code's and VASP's mean charges of an element differed by 0.01 e in the median, and by about 0.3 e at most, in perchlorates, where our DFT code's match a calculation with all the electrons."}, "notes": ["A Bader charge is not an oxidation state: in a salt it's usually smaller, and in an alloy it also counts how the atoms share the space.", "Our own script averages the atoms' charges, and gives any maximum of the density on a bond between two like atoms of a non-metal or metalloid to those atoms."], "caution": "The crystal's structure or ground state is in some doubt; see the notes after the results.", "structure": {"cell": {"a": 14.17, "b": 7.22, "c": 10.293, "beta": 129.25}, "sites": [["Cs", "4i", 0.2121, 0, 0.8268], ["K", "4i", 0.4181, 0, 0.6531], ["Nb", "4i", 0.1124, 0, 0.1733], ["Se", "4i", 0.1139, 0, 0.4075], ["Se", "4i", 0.3134, 0, 0.2539], ["S", "4g", 0, 0.2595, 0]], "relaxed_in": "r²SCAN+rVV10", "starting_structure": "a calculated one from the Open Quantum Materials Database"}, "values": {"mean_charges_e": {"Cs": 0.8, "K": 0.83, "Nb": 1.59, "Se": -1.07, "S": -1.09}, "mean_basin_volumes_Å3": {"Cs": 39.3, "K": 22.9, "Nb": 16.4, "Se": 45.7, "S": 33.8}}, "ground_state": {"method": "r²SCAN+rVV10", "program": "our DFT code", "energy_above_hull_meV_per_atom": 44, "magnetic_order": "none"}, "notes_on_the_results": {"notes": ["The remaining notes are on the crystal's structure and ground state.", "The crystal's relaxation began in space group P-1 with 12 atoms in the primitive cell, and ended within 0.03 Å of the higher symmetry of space group C2/m.", "At its size, the gap in r²SCAN+rVV10 is typically 20 to 40% too narrow, by our tests, and can be under half the real one."]}, "run_times": {"this_property": ["Our DFT code, r²SCAN+rVV10 single point with Bader charges (12 atoms, 100 k-points): 19 s on 16 vCPUs (Intel Xeon)."]}}